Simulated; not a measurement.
{"formula": "Ti3Pt4Sb4", "space_group": "I-42m", "property": "relaxed structure and formation energy", "method": {"name": "r²SCAN", "program": "our DFT code", "known_error": "On compounds other than oxides and halides in our tests, it missed measured formation enthalpies by 0.06 eV per atom and volumes by 1.6% on average. Its competing phases and elements may have used one too. Put on one zero, their energies agreed within 0.13 meV per atom in nine of ten, but about one magnetic run in fifty ended in another state."}, "notes": ["A learned potential took the relaxation's first steps, and DFT finished it. No distortion of lower symmetry was looked for, except any that an order of spins or orbitals brings, so the crystal may be unstable against one.", "The values with spin–orbit coupling rest on a further run, with no atom moved. All the others leave it out. In our tests on six compounds, our DFT code and VASP differed by 0.01 eV per atom on average in the coupling's effect on the formation energy.", "The hull is built from a list of measured and predicted phases of these elements, in the same method. Most of those were relaxed by a learned potential and then loosely by DFT, which in a few left the potential's cell as it was.", "In our tests the cohesive energies of 22 transition metals missed by 0.4 eV per atom on average, and a compound carries its elements' errors in proportion.", "A label such as Ti1 counts that element's sites, in the structure's order.", "The formation energy is relative to ω-Ti (lower in r²SCAN than its usual form), fcc Pt and rhombohedral Sb.", "Our list of phases has no other structure of this formula, so none was compared."], "caution": "Some of these results are doubtful; see the notes after them.", "structure": {"cell": {"a": 6.207, "c": 12.18}, "sites": [["Ti", "2a", 0, 0, 0], ["Ti", "4d", 0, 0.5, 0.25], ["Pt", "8i", 0.2319, 0.2319, 0.1309], ["Sb", "4c", 0, 0.5, 0], ["Sb", "4e", 0, 0, 0.2684]], "relaxed_in": "r²SCAN", "before_relaxation": {"source": "a calculated one from the Open Quantum Materials Database", "space_group": "I-42m", "cell": {"a": 6.229, "c": 12.226}, "sites": [["Ti", "2a", 0, 0, 0], ["Ti", "4d", 0, 0.5, 0.25], ["Pt", "8i", 0.2321, 0.2321, 0.1306], ["Sb", "4c", 0, 0.5, 0], ["Sb", "4e", 0, 0, 0.2685]]}}, "values": {"formation_energy_eV_per_atom": -0.875, "energy_above_hull_meV_per_atom": 0, "cohesive_energy_eV_per_atom": 5.14, "band_gap_eV": 0.9, "gap_is_direct": false, "least_direct_gap_eV": 1.12, "density_g_per_cm3": 9.98, "volume_Å3_per_atom": 21.33, "magnetic_order": "none", "formation_energy_with_spin_orbit_eV_per_atom": -0.861, "band_gap_with_spin_orbit_eV": 0.86, "least_direct_gap_with_spin_orbit_eV": 1.02, "dimensions_of_bonding": 3, "is_polar": false, "nearest_neighbours_Å": {"Ti–Pt": 2.59, "Pt–Sb": 2.64}, "neighbours": {"Ti1": "4 Pt at 2.59 Å and 6 Sb (4 at 3.10 and 2 at 3.27 Å)", "Ti2": "4 Pt at 2.64 Å and 6 Sb (2 at 3.05 and 4 at 3.11 Å)", "Pt": "3 Ti (1 at 2.59 and 2 at 2.64 Å) and 4 Sb (1 at 2.64, 1 at 2.65 and 2 at 2.72 Å)", "Sb1": "4 Pt at 2.72 Å and 4 Ti (2 at 3.05 and 2 at 3.10 Å)", "Sb2": "4 Pt (2 at 2.64 and 2 at 2.65 Å) and 5 Ti (4 at 3.11 and 1 at 3.27 Å)"}, "lowest_mixture_of_other_formulas": [{"formula": "PtSb2", "space_group": "Pa-3", "share_of_atoms": 0.455, "formation_energy_eV_per_atom": -0.53, "structure_is_from": "the Materials Project"}, {"formula": "TiPt", "space_group": "P2_1/m", "share_of_atoms": 0.424, "formation_energy_eV_per_atom": -1.005, "structure_is_by_analogy": true}, {"formula": "TiSb", "space_group": "P6_3/mmc", "share_of_atoms": 0.121, "formation_energy_eV_per_atom": -0.567, "structure_is_from": "the Materials Project"}], "energy_above_that_mixture_meV_per_atom": -138}, "notes_on_the_results": {"notes": ["The relaxed crystal is itself among the listed phases, one from OQMD.", "No moments survive from a start with parallel spins.", "The band gap is indirect, from the zone-boundary point k = (0.5, 0.5, 0.5) to the zone-boundary point k = (0, 0, 1). The least direct gap lies at Γ. Here k is in the reciprocal axes of the conventional cell.", "Without spin–orbit coupling, a narrow gap in r²SCAN of a compound of Sb, Te, Hg or Tl can be too wide as well as too narrow."]}, "run_times": {"relaxation_and_ground_state": ["The learned potential PET-MAD, first guess at the structure, which DFT may not use (11 atoms): 16 s on 4 vCPUs (AMD EPYC).", "Our DFT code, r²SCAN single point, 3 runs (11 atoms): from 12 s (75 k-points) to 19 s (36 k-points, spin-polarised) on 4 vCPUs (AMD EPYC), summing to 46 s.", "Our DFT code, r²SCAN relaxation (11 atoms, 75 k-points, 5 steps): 15 s on 4 vCPUs (AMD EPYC).", "Our DFT code, r²SCAN single point with band energies, 2 runs (11 atoms, 5×5×5 k-mesh): 30 s (bands at 28 k-points) and 33 s (bands at 62 k-points) on 4 vCPUs (AMD EPYC).", "Our DFT code, r²SCAN+SOC single point with band energies (11 atoms, 75 k-points, bands at 8 k-points): 17 s on 16 vCPUs (AMD EPYC).", "Together these used 14 vCPU-minutes."]}}